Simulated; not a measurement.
{"formula": "Ti6ZnIn", "space_group": "P4/mmm", "property": "optical response and colour of a metal", "method": {"name": "r²SCAN", "program": "dft", "known_error": "In our tests on 21 metals, its reflectance near 633 nm missed the measured one by 4 percentage points in the median, but by 19 to 28 in copper, TiN and AuAl₂, and in an earlier test by 38 in VN."}, "notes": ["The spectrum is that of independent particles, without local fields or spin–orbit coupling. The free electrons' damping isn't calculated, but taken as 0.1 eV. The transitions between bands are smeared by 0.1 eV, and their lifetimes, which would smooth peaks and dips, are left out.", "A reflectance is a flat surface's at normal incidence, and the colour is that of its mirror reflection in daylight. They and ε are means over polarisations. The film is free-standing and has that mean ε, and the sunlight is AM1.5G. The sphere is far smaller than the wavelength, and a value for a range is a mean over photon energy. The dip is the lowest clear local minimum from 390 to 750 nm, and its place is only rough.", "These are the figures of the magnetic order that is given, and can change much with that order. The plasma energy and colour can be far off if the moments are false.", "The lowest plasmon is taken as the first energy at which ε₁ rises through zero with an ε₂ under 2, or under 5 if that zero is sharp. The strongest peak of energy loss can lie far higher. Over 8 eV ε₁ often grazes zero, so the plasmon can be many eV wide, and another zero could have counted. Its energy hasn't been tested against measurement.", "The remaining notes are on the crystal's structure and ground state.", "r²SCAN can give a metal moments that are too large, or that the real one lacks, and can choose the wrong order."], "caution": "The crystal's structure or ground state is in some doubt; see the notes after the results.", "structure": {"cell": {"a": 4.115, "c": 8.097}, "sites": [["Ti", "1a", 0, 0, 0], ["Ti", "1b", 0, 0, 0.5], ["Ti", "4i", 0, 0.5, 0.2405], ["Zn", "1c", 0.5, 0.5, 0], ["In", "1d", 0.5, 0.5, 0.5]], "relaxed_in": "r²SCAN", "starting_structure": "a calculated one from the Alexandria database"}, "values": {"unscreened_plasma_energy_of_free_electrons_eV": 2.49, "least_unscreened_plasma_energy_over_polarisations_eV": 2.42, "polarisation_of_plasmon_and_onset": "none, as they are those of the mean ε", "lowest_plasmon_eV": 15.16, "interband_onset_eV": null, "reflectance_percent": {"450 nm": 51, "550 nm": 54, "633 nm": 58, "650 nm": 58}, "permittivity_at_633_nm": {"ε1": -3.3, "ε2": 22}, "dip_in_reflectance": {"wavelength_nm": 390, "reflectance_percent": 49}, "interband_ε2": {"0.5 eV": 74, "0.75 eV": 58, "1 eV": 41, "1.25 eV": 35, "1.5 eV": 31, "2 eV": 22, "3 eV": 14, "5 eV": 7.0}, "plasmonic_quality_−ε1/ε2_at_633_nm": 0.15, "colour_CIELAB": {"L*": 79, "a*": 3, "b*": 4, "C*": 5}, "sunlight_absorbed_by_an_opaque_piece_percent": 40, "daylight_through_a_10_nm_film_percent": 25, "width_of_hyperbolic_range_eV": 0.0, "absorption_of_a_small_sphere_in_water_um2_per_um3": {"400 to 700 nm": 16, "700 to 1350 nm": 4.5}, "mean_interband_ε2_from_800_to_2500_nm": 45}, "ground_state": {"method": "r²SCAN", "program": "dft", "energy_above_hull_meV_per_atom": 24, "magnetic_order": "antiferromagnetic", "kind_of_order_is_decided_in_this_method": false}, "notes_on_the_results": {"notes": ["The free electrons' plasma energy is 2.49 eV (2.4 across c and 2.6 along c). The mean ε₁ first rises through zero at 0.50 eV, but with an ε₂ of 78 that is too damped to count as a plasmon. The lowest zero that is sharp, or has little loss, is the plasmon at 15.16 eV.", "Up to 8 eV, the mean ε₂ of the transitions between bands has a local peak of 7.3 at 6.0 eV. It is already over 1 at 0.3 eV, the lowest energy that is looked at, so no onset is given. A clear window, in which it stays under 1 just above the plasmon, is looked for only where the plasmon lies under 5 eV.", "The absorption of a small sphere of it in water has no strong, clear peak between 0.5 and 5 eV, but rises to 68 μm² per μm³ by 5 eV. The sphere's plasmon needs ε₁ near −3.5 and a small ε₂.", "From 0.38 eV to 0.93 eV, ε₁ is negative for one polarisation and positive for another, and that is the widest of several such stretches. But to count as hyperbolic it has to be larger in size than ε₂ in both, and no such range is 0.05 eV wide. Within that stretch it comes nearest at 0.69 eV, where ε is 15 + 59i across c and −16 + 64i along c.", "The remaining notes are on the crystal's structure and ground state.", "The magnetic order is undecided, since the lowest states are too close to rank with confidence.", "Against the structure on which the magnetic orders were first compared, the lowest one's relaxation strains the crystal by up to 1.9%."]}, "run_times": {"this_property": ["r²SCAN single point with independent-particle optics (8 atoms, 648 k-points, 324-point k-mesh for the optics, 121 bands, k·p interpolation between the k-points, spin-polarised): 4.8 min on 4 vCPUs (Intel Xeon)."]}}